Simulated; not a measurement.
{"formula": "TlCu4F7", "space_group": "Immm", "property": "relaxed structure and formation energy", "method": {"name": "r²SCAN", "program": "our DFT code", "known_error": "On oxides and halides in our tests, it missed measured formation enthalpies by 0.07 eV per atom and volumes by 1% on average. Its competing phases and elements may have used any of our builds. Put on one zero, their energies agreed within 0.13 meV per atom in nine of ten, but about one magnetic run in fifty ended in another state."}, "notes": ["The values with spin–orbit coupling rest on a further run, with no atom moved and the spins started along c. All the others leave it out. In our tests on six compounds, our DFT code and VASP differed by 0.01 eV per atom on average in the coupling's effect on the formation energy.", "The hull is built from a list of measured and predicted phases of these elements, in the same method. Most of those were relaxed by a learned potential and then loosely by DFT, which in a few left the potential's cell as it was.", "In our tests the cohesive energies of 22 transition metals missed by 0.4 eV per atom on average, and a compound carries its elements' errors in proportion.", "Without spin–orbit coupling, which lowers free atoms of Tl, Pb, Bi and Po, the cohesive energy is too high.", "The states at the Fermi level are averaged over about 0.1 eV.", "A label such as Cu1 counts that element's sites, in the structure's order.", "The formation energy is relative to hcp Tl, fcc Cu and F₂ molecules.", "Our list of phases has no other structure of this formula, so none was compared.", "Without a U, r²SCAN can turn an insulating oxide or halide with moments into a metal.", "r²SCAN can give a metal moments that are too large, or that the real one lacks, and can choose the wrong order."], "caution": "Some of these results are doubtful; see the notes after them.", "structure": {"cell": {"a": 4.143, "b": 4.813, "c": 16.073}, "sites": [["Tl", "2a", 0, 0, 0], ["Cu", "4i", 0, 0, 0.3815], ["Cu", "4j", 0.5, 0, 0.2421], ["F", "2c", 0.5, 0.5, 0], ["F", "4i", 0, 0, 0.2555], ["F", "4j", 0.5, 0, 0.1234], ["F", "4j", 0.5, 0, 0.3648]], "relaxed_in": "r²SCAN", "before_relaxation": {"source": "a calculated one from the Alexandria database", "space_group": "Imm2", "cell": {"a": 4.171, "b": 16.122, "c": 5.088}, "sites": [["Tl", "2a", 0, 0, 0], ["Cu", "4d", 0, 0.2611, 0.4733], ["Cu", "4d", 0, 0.381, 0.9877], ["F", "2b", 0, 0.5, 0.9554], ["F", "4d", 0, 0.1374, 0.4748], ["F", "4d", 0, 0.2543, 0.9754], ["F", "4d", 0, 0.3798, 0.4552]]}}, "values": {"formation_energy_eV_per_atom": -1.613, "energy_above_hull_meV_per_atom": 99, "cohesive_energy_eV_per_atom": 3.6, "band_gap_eV": 0.0, "states_at_fermi_level_per_eV_per_atom": 0.39, "unenhanced_sommerfeld_coefficient_mJ_per_K2_per_mol_of_atoms": 0.92, "density_g_per_cm3": 6.13, "volume_Å3_per_atom": 13.36, "magnetic_order": "ferromagnetic", "kind_of_order_is_decided_in_this_method": false, "net_moment_μB_per_formula_unit": 2.0, "formation_energy_with_spin_orbit_eV_per_atom": -1.596, "band_gap_with_spin_orbit_eV": 0.0, "states_at_fermi_level_with_spin_orbit_per_eV_per_atom": 0.39, "dimensions_of_bonding": 3, "is_polar": false, "nearest_neighbours_Å": {"Cu–F": 1.91, "Tl–F": 2.87}, "neighbours": {"Tl": "12 F (4 at 2.87, 4 at 3.18 and 4 at 3.24 Å)", "Cu1 and Cu2": "6 F (4 at 1.91 to 2.09 and 2 at 2.41 Å) [CuF₆ octahedron, uneven bonds, angles 83 to 97°]", "F1": "2 Cu at 1.91 Å (180° apart) and 4 Tl at 3.18 Å", "F2": "5 Cu (1 at 2.03, 2 at 2.08 and 2 at 2.41 Å)", "F3": "3 Cu (1 at 1.91 and 2 at 2.41 Å) and 2 Tl at 2.87 Å", "F4": "3 Cu (1 at 1.97 and 2 at 2.09 Å) and 2 Tl at 3.24 Å"}, "shortest_distances_of_other_pairs_Å": {"Cu–Cu": 3.05, "Tl–Cu": 3.7}, "lowest_mixture_of_other_formulas": [{"formula": "CuF2", "space_group": "P2_1/c", "share_of_atoms": 0.5, "formation_energy_eV_per_atom": -1.833, "structure_is_from": "the Materials Project"}, {"formula": "TlCuF3", "space_group": "I4/mcm", "share_of_atoms": 0.417, "formation_energy_eV_per_atom": -1.91, "structure_is_from": "our own calculations"}, {"formula": "Cu", "share_of_atoms": 0.083}], "energy_above_that_mixture_meV_per_atom": 99}, "notes_on_the_results": {"notes": ["DFT reaches this structure both by itself and after a learned potential has taken the relaxation's first steps. No distortion of lower symmetry was looked for, except any that an order of spins or orbitals brings, so the crystal may be unstable against one.", "The crystal's relaxation began in space group Imm2 with 12 atoms in the primitive cell, and ended within 0.03 Å of the higher symmetry of space group Immm.", "Through its 12 F, Tl shares faces with 4 Tl and 8 Cu, and corners with 4 Tl and 8 Cu. Through its 6 F, Cu1 shares faces with 4 Tl, edges with 4 Cu, and corners with 5 Cu (Cu–F–Cu 165 to 180°). Through its 6 F, Cu2 shares edges with 8 Cu, and corners with 4 Tl and 4 Cu (Cu–F–Cu 168 to 178°).", "The magnetic order is undecided, since the lowest states are too close to rank with confidence."]}, "run_times": {"relaxation_and_ground_state": ["The learned potential PET-MAD, first guess at the structure, which DFT may not use (12 atoms): 17 s on 4 vCPUs (Intel Xeon).", "Our DFT code, r²SCAN single point, 8 runs (12 atoms): from 12 s (64 k-points, spin-polarised) to 53 s (196 k-points, spin-polarised, light settings) on 4 vCPUs, summing to 4.1 min.", "Our DFT code, r²SCAN single point, 21 runs (spin-polarised, light settings): from 8 s (12 atoms, 160 k-points) to 2.7 min (48 atoms, 72 k-points) on 16 vCPUs, summing to 11 min.", "Our DFT code, r²SCAN relaxation, 15 runs: from 13 s (12 atoms, 243 k-points, 2 steps) to 2.1 min (24 atoms, 288 k-points, spin-polarised, 5 steps) on 16 vCPUs (Intel Xeon), summing to 12 min.", "Our DFT code, r²SCAN single point with band energies, 2 runs (12 atoms, 576 k-points, spin-polarised): 34 s (bands at 25 k-points) and 77 s (bands at 229 k-points) on 16 vCPUs (Intel Xeon).", "Our DFT code, r²SCAN single point with density of states (12 atoms, 144 k-points, 1,152-point k-mesh for the density of states, spin-polarised): 35 s on 16 vCPUs (Intel Xeon).", "Our DFT code, r²SCAN+SOC single point with density of states (12 atoms, 144 k-points, 1,152-point k-mesh for the density of states): 1.9 min on 16 vCPUs (Intel Xeon).", "Together these used 7.5 vCPU-hours."]}}